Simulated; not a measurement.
{"formula": "LuAgTe2", "space_group": "P-3m1", "property": "effective masses", "method": {"name": "r²SCAN+rVV10 without spin–orbit coupling or phonons, as the bare bands' conductivity masses, averaged over each edge's carriers at 300 K", "program": "The DFT code and BoltzTraP2 26.3.1", "known_error": "In our tests against HSE06 with spin–orbit coupling, r²SCAN's mean masses were 8% off for the electrons of 12 semiconductors and 13% off for the holes of nine, which were mostly too light."}, "notes": ["A carrier's mass is the harmonic mean over directions.", "The distance to the next band is the least at one k-point, among the states within 0.1 eV of the edge.", "Spin–orbit coupling on its heavy atoms can change the masses markedly.", "Spin–orbit coupling splits a degenerate valence top, and can make the holes' density-of-states mass lighter.", "The remaining notes are on the crystal's structure and ground state.", "r²SCAN+rVV10 puts Cu's and Ag's filled d levels too high, so such a compound's gap is typically 0.6 to 1.1 eV too narrow, and can close.", "With spin–orbit coupling a gap in r²SCAN+rVV10 is usually too narrow, so it needn't be nearer the real one than the gap without."], "values": {"electron_mass_mₑ": 0.51, "electron_masses_by_direction_mₑ": {"in the ab plane": 0.38, "along c": 1.6}, "electron_density_of_states_mass_mₑ": 2.4, "effective_density_of_conduction_states_at_300_K_per_cm3": 9.1e+19, "conduction_bottom_at": "L", "distance_to_the_next_conduction_band_eV": 1.16, "hole_mass_mₑ": 0.29, "hole_masses_by_direction_mₑ": {"in the ab plane": 0.22, "along c": 0.64}, "hole_density_of_states_mass_mₑ": 0.63, "effective_density_of_valence_states_at_300_K_per_cm3": 1.2e+19, "valence_top_at": "A", "distance_to_the_next_valence_band_eV": 0.0}, "structure": {"cell": {"a": 4.274, "c": 6.936}, "sites": [["Ag", "1a", 0, 0, 0], ["Lu", "1b", 0, 0, 0.5], ["Te", "2d", "1/3", "2/3", 0.2489]], "relaxed_in": "r²SCAN+rVV10", "starting_structure": "a calculated one from the Alexandria database"}, "ground_state": {"method": "r²SCAN+rVV10", "program": "dft", "energy_above_hull_meV_per_atom": 8, "magnetic_order": "none"}, "notes_on_the_results": {"notes": ["Two bands meet at the valence top, to within 5 meV."]}, "run_times": {"this_property": ["r²SCAN+rVV10 single point with band energies, 7 runs (4 atoms, 243 k-points): from 8 s (bands at 1 k-point) to 23 s (bands at 320 k-points) on 4 vCPUs (Intel Xeon), summing to 1.7 min.", "BoltzTraP2, band interpolation and Boltzmann transport (4 atoms, 3 bands, 629 irreducible k-points): 37 s on 4 vCPUs (Intel Xeon).", "Together these used 9.2 vCPU-minutes."]}}